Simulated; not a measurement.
{"formula": "Ba8AgN2", "space_group": "C2/m", "property": "relaxed structure and formation energy", "method": {"name": "r²SCAN+rVV10", "program": "dft", "known_error": "On crystals of molecules or chains in our tests, it missed measured formation enthalpies by 0.07 eV per atom and volumes by 3% on average. Its competing phases and elements may have used any of our builds. Put on one zero, their energies agreed within 0.13 meV per atom in nine of ten, but about one magnetic run in fifty ended in another state."}, "notes": ["A learned potential took the relaxation's first steps, and DFT finished it. No distortion of lower symmetry was looked for, except any that an order of spins or orbitals brings, so the crystal may be unstable against one.", "The hull is built from a list of measured and predicted phases of these elements, in the same method. Most of those were relaxed by a learned potential and then loosely by DFT, which in a few left the potential's cell as it was.", "In our tests the cohesive energies of 22 transition metals missed by 0.4 eV per atom on average, and a compound carries its elements' errors in proportion.", "The states at the Fermi level are averaged over about 0.1 eV.", "A label such as Ba1 counts that element's sites, in the structure's order.", "The formation energy is relative to bcc Ba, fcc Ag and N₂ molecules.", "Our list of phases has no other structure of this formula, so none was compared.", "r²SCAN+rVV10 can give a metal moments that are too large, or that the real one lacks, and can choose the wrong order."], "caution": "Some of these results are doubtful; see the notes after them.", "values": {"formation_energy_eV_per_atom": -0.337, "energy_above_hull_meV_per_atom": 56, "cohesive_energy_eV_per_atom": 3.12, "band_gap_eV": 0.0, "states_at_fermi_level_per_eV_per_atom": 0.62, "unenhanced_sommerfeld_coefficient_mJ_per_K2_per_mol_of_atoms": 1.47, "density_g_per_cm3": 3.56, "volume_Å3_per_atom": 52.34, "magnetic_order": "ferromagnetic", "kind_of_order_is_decided_in_this_method": false, "net_moment_μB_per_formula_unit": 0.62, "dimensions_of_bonding": 1, "is_polar": false, "nearest_neighbours_Å": {"Ba–N": 2.47, "Ba–Ag": 3.29}, "neighbours": {"Ba1": "1 N at 2.49 Å and 1 Ag at 3.41 Å (N–Ba–Ag 136°)", "Ba2": "1 N at 2.47 Å", "Ba3": "1 N at 2.50 Å and 1 Ag at 3.29 Å (N–Ba–Ag 85°)", "Ag": "6 Ba (4 at 3.29 and 2 at 3.41 Å) [octahedron, angles 78 to 102°]", "N": "4 Ba (1 at 2.47, 1 at 2.49 and 2 at 2.50 Å) [NBa₄ tetrahedron, angles 106 to 113°]"}, "shortest_distances_of_other_pairs_Å": {"Ba–Ba": 3.98}, "lowest_mixture_of_other_formulas": [{"formula": "Ba3N", "space_group": "P6_3/mcm", "share_of_atoms": 0.727, "formation_energy_eV_per_atom": -0.48, "structure_is_from": "the Materials Project"}, {"formula": "BaAg", "space_group": "Pnma", "share_of_atoms": 0.182, "formation_energy_eV_per_atom": -0.242, "structure_is_from": "the Materials Project"}, {"formula": "Ba", "share_of_atoms": 0.091}], "energy_above_that_mixture_meV_per_atom": 56}, "structure": {"cell": {"a": 14.5, "b": 10.766, "c": 7.378, "beta": 91.26}, "sites": [["Ba", "4i", 0.18, 0, 0.306], ["Ba", "4i", 0.3609, 0, 0.7458], ["Ba", "8j", 0.1191, 0.1921, 0.7493], ["Ag", "2a", 0, 0, 0], ["N", "4i", 0.1979, 0, 0.6427]], "relaxed_in": "r²SCAN+rVV10", "before_relaxation": {"source": "a calculated one from the Alexandria database", "space_group": "C2/m", "cell": {"a": 16.352, "b": 9.768, "c": 7.62, "beta": 93.47}, "sites": [["Ba", "4i", 0.1636, 0, 0.3096], ["Ba", "4i", 0.3195, 0, 0.7544], ["Ba", "8j", 0.1038, 0.2144, 0.7465], ["Ag", "2a", 0, 0, 0], ["N", "4i", 0.1734, 0, 0.6452]]}}, "notes_on_the_results": {"notes": ["The crystal's relaxation moved far from the starting structure.", "The strongest bonds, judged by their lengths, form chains, and the shortest contact between those is Ba–Ba at 4.44 Å.", "The magnetic order is undecided, since no order with opposed spins was tried.", "The Ba–Ba contact of 4.44 Å isn't counted as a bond, but is at most 5% longer than the bonds in Ba metal, so the crystal's bonding may well be three-dimensional after all."]}, "run_times": {"relaxation_and_ground_state": ["The learned potential PET-MAD, first guess at the structure, which DFT may not use (11 atoms): 16 s on 4 vCPUs (AMD EPYC).", "r²SCAN+rVV10 single point (11 atoms, 18 k-points, spin-polarised): 53 s on 4 vCPUs (AMD EPYC).", "r²SCAN+rVV10 single point, 3 runs (11 atoms, 72 k-points, light settings): from 9 s to 30 s (spin-polarised) on 16 vCPUs (AMD EPYC), summing to 58 s.", "r²SCAN+rVV10 relaxation, 6 runs (11 atoms): from 26 s (180 k-points, 4 steps) to 3.5 min (72 k-points, spin-polarised, 14 steps) on 16 vCPUs (AMD EPYC), summing to 9.3 min.", "r²SCAN+rVV10 single point with band energies (11 atoms, 180 k-points, bands at 129 k-points, spin-polarised): 81 s on 16 vCPUs (AMD EPYC).", "Together these used 3.2 vCPU-hours."]}}